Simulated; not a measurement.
{"title": "A matched pair for the selective deposition of TaN: Ta(NtBu)(NMe₂)₃, with no inhibitor, on W(110) and on SiO₂", "precursor": "Ta(NtBu)(NMe₂)₃ [(tert-butylimido)tris(dimethylamido)tantalum]", "series": ["Selective deposition: Ta(NtBu)(NMe₂)₃ [(tert-butylimido)tris(dimethylamido)tantalum], with no inhibitor, on two surfaces. The first is each member in turn, and the second is amorphous SiO₂ with 4.1 OH per nm²", "Selective deposition: each precursor, with no inhibitor, on two surfaces. The first is bare W(110), and the second is amorphous SiO₂ with 4.1 OH per nm²"], "method": "Plane-wave PAW DFT, on periodic slabs. Learned potentials quenched any glass and proposed the poses and paths, and r²SCAN+rVV10 refined the lowest, so it gives the structures, bond lengths and charges. The other functionals' energies are single points on those structures, with hybrids only where the slab has a gap. A lower pose or path may exist, and only a few sorts of first reaction were searched.", "known_errors": "Such calculations failed our test of whether they predict a measured selectivity. A kinetic rule, which we fixed beforehand, turned their energies into a call of growth on one surface, on the other, or with no selectivity. It was right for 22 of 50 published cases (44%), where always saying “no selectivity” is right for 25. Of the 25 selective cases it got 6 and had 3 backwards, and it called 9 of the other 25 selective. Where all the functionals agreed it was right for 19 of 38. On 24 further cases it got 11, as does that same guess. This tests the slabs, the energies and that rule together, and says nothing of any one energy's accuracy. The simpler comparisons of rates that are given here weren't tested themselves, and neither they nor the methods' agreement should be read as a forecast of whether or where a film grows. Each surface is one small, ideal patch, which is taken to stay as it is. A rate is that of the most reactive site that was found, however scarce, so a face with few such sites can seem as reactive as one with many. Steps, grain boundaries, dirt, later reactions, the precursor's decomposition in the gas and the growth of nuclei are left out, so a ratio of first steps' rates isn't a film's selectivity. This method's transition states missed our check against measurements: r²SCAN+rVV10 put 18 of 19, mostly of small molecules on silicon and metals, lower against the gas than experiments do, and was off by 0.38 eV on average (76% of their mean size, or 3.7 decades in a rate at 250 °C), and rev-vdW-DF2 by 0.30 eV (59%). A second check judged r²SCAN+rVV10's mean errors by pass marks that we fixed beforehand. Its measurements are mostly of small molecules, and its desorptions mostly of weakly bound ones, near 200 K. The 55 free-energy barriers to desorption from metals were 22% off, mostly too high, which passes, but is no better than guessing one value for all (rev-vdW-DF2 was 30% off, mostly too low, and misses). Without Au and Ag r²SCAN+rVV10's error is 32%, which would miss. The 31 on bare oxides and graphite were 18% off, which passes (rev-vdW-DF2 was 29% off, and misses). The 20 prefactors of desorption were 1.5 decades off, mostly too high, which only just passes, but is no better than guessing one value for all. The 16 free-energy barriers to a first reaction on metals were 26% off, mostly too low, which misses (rev-vdW-DF2 was 26% off, mostly too low, and misses). The 14 free-energy barriers to a layer's decomposition on metals were 51% off, mostly too high, which misses, and is no better than guessing one value for all (rev-vdW-DF2 was 50% off, and misses). The worst was four times too high, in a perfect layer that left its fragments no free site, and 3 more layers gave no value. The 10 chances that a precursor reacts at a collision were 4.2 decades off, too high in 8, which misses, and is no better than guessing one value for all (rev-vdW-DF2 was 4.0 decades off, too high in 8, and misses). About half of those references are our estimates from the dose that saturates a face, whereas the calculation is for its best site. The 12 chances that H₂ or CH₄ reacts at a collision with a metal were 1.6 decades off, too high in 12, which passes (rev-vdW-DF2 was 1.0 decades off, too high in 10, and passes). The 43 full layers' densities were 27% off, which misses. On metals the outcome was right for 42 of 43 molecules that react on heating, and 18 of 27 that leave whole, which misses. Another 5 of its slowest cases hadn't ended. No rate was checked for a precursor of Mo, Ru or Hf, on a native oxide, or for any precursor on a layer. The SiO₂ slab isn't in its lowest form. The values here count from the slab as it was prepared, unless they say otherwise.", "definitions": "Energies are electronic ones, in eV, with no zero-point term. A binding energy, a top and a reaction energy count from the surface and the molecule apart, and are negative where they lie lower. A reaction's top is its highest saddle, or what stands in for one, and its products may lie higher still. Its barrier is that top above the whole molecule's bound state, as it's given. No barrier was searched between that state and the gas or a path's start, so the desorption barrier is taken as the binding's size. A reaction's values are those of the site where its path was followed, and its product may lie lower at another. A table of the fastest reaction's rates takes each method's own fastest at each temperature. A star marks what is bound to the surface, and ·H a molecule or ligand that has taken up a hydrogen.", "rates": {"about": "Rates are by transition-state theory, from each named method's energies on r²SCAN+rVV10's structures, with a value for each temperature. The spread is the range of the methods' logarithms. rev-vdW-DF2 and optB88-vdW are close kin, so their agreement shows little. Gases are ideal, with their translation, rigid rotation, symmetry number and spin. Calculated vibrations are r²SCAN+rVV10's harmonic ones, of the whole molecule and of the surface's light atoms that it engages. A small imaginary one counts as real, and any under 50 cm⁻¹ is raised to that. Estimated vibrations come from a rule of ours, which turns a gas's rigid motions into soft vibrations and is fitted to calculated ones, so their prefactors are only typical ones. On 919 calculated states, most of them outside that fit, it misses the free energy's thermal part by 12% on average (about 13-fold in a rate at 280 °C), and by far more with bulky ligands, so it's shifted to match a like calculated state where there is one. Every site is taken to cover 0.2 nm², to match the calculated one, to ignore its neighbours and to trap each molecule that strikes it while it's empty. Desorption follows from that by detailed balance. “At once” marks a constant over kT/h, about 10¹³ s⁻¹, where this theory fails and no spread is given. A reaction's rate is how fast an unreacted site is converted for good, if that were its only reaction. A product can fall back until its by-product leaves, or until a further step uses it up, which is assumed to take a second. Only the time that a site spends unreacted is counted, so a rate can exceed that step's. A reaction with no barrier, whose product lies below the bound molecule, is taken straight from the gas, with no wait as that molecule, so its rate is an upper limit. An H atom that splits off an arriving molecule on a metal is assumed not to return. The rate includes the wait for a molecule, so it can't exceed the collisions, and methods that all reach that limit may still differ on the barrier. Tunnelling, other conformers and a weakly bound molecule's free gliding are left out, so the spread isn't the whole error. These are single steps on an ideal face, and not rates of growth.", "celsius": [150, 250, 350], "pressures_Pa": {"precursor": 10}}, "surfaces": {"W(110)": {"is": "bare W(110)", "work_function_eV": {"r²SCAN+rVV10": 4.99}}, "SiO₂": {"is": "amorphous SiO₂ with 4.1 OH per nm²", "note": "This is one patch of 1.5 nm² of one glass, whose sites differ from each other and from other patches'. It has strained small rings, and hollows about 5 Å deep.", "slab's_band_edges_from_the_vacuum_eV": {"r²SCAN+rVV10": {"highest_filled": -8.15, "lowest_empty": -1.93}, "HSE06-D3(BJ)": {"highest_filled": -9.09, "lowest_empty": -1.75}}}}, "precursor_on_the_clean_surfaces": {"W(110)": {"cell": "1.13 nm², 64 atoms before the gas, 3×3 k-points and 510 eV", "whole_molecule": {"held_by": "4 bonds between its Ta and the face's W and 3 bonds between its N and the face's W", "shortest_distances_Å": {"its Ta to the face's W": 2.68, "its N to the face's W": 2.01}, "its_most_stretched_bond": "Ta–N, by 15%", "bader_charge_of_the_bound_molecule_e": -0.94, "binding_energy_eV": {"r²SCAN+rVV10": -4.6, "rev-vdW-DF2": -3.99, "optB88-vdW": -4.01, "spread": "0.61 eV (13%)"}, "vibrations": "calculated", "desorption": {"log10_prefactor_per_second_at_250_C": 24.0, "log10_rate_constant_per_second": {"r²SCAN+rVV10": [-30.7, -20.2, -13.1], "rev-vdW-DF2": [-23.5, -14.4, -8.2], "optB88-vdW": [-23.6, -14.5, -8.3], "spread": [7.2, 5.8, 4.9]}}}, "fastest_reaction_by_r²SCAN+rVV10_at_250_C": {"equation": "Ta(NtBu)(NMe₂)₃ → C₁₀H₂₆N₄Ta* + H*, by C–H scission", "doubts": ["Some of these results are doubtful; see the notes after them."], "sort": "scission of one of its C–H bonds", "lengths_at_its_top_Å": {"C–H, parting": 1.29}, "bader_charge_of_the_gas's_atoms_at_its_end_e": -1.84, "barrier_eV": {"r²SCAN+rVV10": 0.57, "rev-vdW-DF2": 0.61, "optB88-vdW": 0.74, "spread": "0.17 eV (30%)"}, "top_eV": {"r²SCAN+rVV10": -4.03, "rev-vdW-DF2": -3.38, "optB88-vdW": -3.26, "spread": "0.77 eV (19%)"}, "reaction_energy_eV": {"r²SCAN+rVV10": -5.89, "rev-vdW-DF2": -5.08, "optB88-vdW": -4.92, "spread": "0.97 eV (16%)"}, "vibrations": "calculated and estimated", "log10_prefactor_per_second_at_250_C": 13.4, "notes_on_the_results": {"doubts": ["Its reaction energy is that of a lower form of the product, to which no way was calculated."]}}, "log10_rate_of_the_fastest_reaction_per_site_per_second": {"r²SCAN+rVV10": [4.1, 4.1, 4.0], "rev-vdW-DF2": [4.1, 4.1, 4.0], "optB88-vdW": [4.1, 4.1, 4.0], "spread": [0.0, 0.0, 0.0]}, "other_reactions": [{"equation": "Ta(NtBu)(NMe₂)₃ → Ta(NtBu)(NMe₂)₂* + NMe₂*", "r²SCAN+rVV10": {"top_eV": -4.32, "reaction_energy_eV": -4.91}}, {"equation": "Ta(NtBu)(NMe₂)₃ → Ta(NMe₂)₃* + NtBu*", "doubts": ["Some of these results are doubtful; see the notes after them."], "r²SCAN+rVV10": {"top_eV": -3.78, "reaction_energy_eV": -5.51}, "notes_on_the_results": {"doubts": ["On its path the molecule comes near its periodic image, so the values include that contact.", "Its reaction energy is that of a lower form of the product, to which no way was calculated."]}}]}, "SiO₂": {"cell": "1.45 nm², 101 atoms before the gas, 1×1 k-points and 540 eV", "whole_molecule": {"held_by": "1 hydrogen bond between its N and the face's H", "shortest_distances_Å": {"its N to the face's H": 1.63}, "its_most_stretched_bond": "Ta–N, by 3%", "bader_charge_of_the_bound_molecule_e": 0.14, "binding_energy_eV": {"r²SCAN+rVV10": -1.41, "rev-vdW-DF2": -1.31, "optB88-vdW": -1.71, "HSE06-D3(BJ)": -1.52, "ωB97M-V": -1.38, "spread": "0.40 eV (28%)"}, "vibrations": "calculated", "desorption": {"log10_prefactor_per_second_at_250_C": 20.2, "log10_rate_constant_per_second": {"r²SCAN+rVV10": [4.3, 7.4, 9.4], "rev-vdW-DF2": [5.4, 8.3, 10.2], "optB88-vdW": [0.7, 4.4, 6.9], "HSE06-D3(BJ)": [2.9, 6.3, 8.5], "ωB97M-V": [4.6, 7.6, 9.6], "spread": [4.7, 3.9, 3.3]}}}, "fastest_reaction_by_r²SCAN+rVV10_at_250_C": {"equation": "O–H* + Ta(NtBu)(NMe₂)₃ → O–Ta(NtBu)(NMe₂)₂* + HNMe₂", "doubts": ["Some of these results are doubtful; see the notes after them."], "sort": "exchange of its NMe₂ with the face's O–H", "lengths_at_its_top_Å": {"O–H, parting": 1.55, "H–N, forming": 1.07, "Ta–O, forming": 3.28}, "barrier_eV": {"r²SCAN+rVV10": 0.16, "rev-vdW-DF2": 0.11, "optB88-vdW": 0.12, "HSE06-D3(BJ)": 0.13, "ωB97M-V": 0.13, "spread": "0.05 eV (31%)"}, "top_eV": {"r²SCAN+rVV10": -1.24, "rev-vdW-DF2": -1.2, "optB88-vdW": -1.59, "HSE06-D3(BJ)": -1.39, "ωB97M-V": -1.25, "spread": "0.39 eV (31%)"}, "reaction_energy_with_the_by_product_in_the_gas_eV": {"r²SCAN+rVV10": -1.34, "rev-vdW-DF2": -1.25, "optB88-vdW": -1.52, "HSE06-D3(BJ)": -1.52, "ωB97M-V": -1.43, "spread": "0.27 eV (20%)"}, "the_same_with_the_product_settled_to_a_lower_form_which_the_rates_do_not_use_eV": {"r²SCAN+rVV10": -1.51, "rev-vdW-DF2": -1.41, "optB88-vdW": -1.68, "HSE06-D3(BJ)": -1.66, "ωB97M-V": -1.52, "spread": "0.27 eV (18%)"}, "desorption_barrier_of_the_by_product_eV": {"r²SCAN+rVV10": 0.79, "rev-vdW-DF2": 0.67, "optB88-vdW": 0.79, "HSE06-D3(BJ)": 0.67, "ωB97M-V": 0.8, "spread": "0.13 eV (16%)"}, "vibrations": "calculated", "log10_prefactor_per_second_at_250_C": 12.2, "notes_on_the_results": {"doubts": ["Another proposed path, which might be lower, came to nothing in DFT.", "Its saddle is very loose, or another motion's."]}}, "log10_rate_of_the_fastest_reaction_per_site_per_second": {"r²SCAN+rVV10": [4.1, 4.1, 4.0], "rev-vdW-DF2": [4.1, 4.1, 3.9], "optB88-vdW": [4.1, 4.1, 4.0], "HSE06-D3(BJ)": [4.1, 4.1, 4.0], "ωB97M-V": [4.1, 4.1, 4.0], "spread": [0.0, 0.0, 0.1]}, "other_reactions": [{"equation": "O–H* + Ta(NtBu)(NMe₂)₃ → O–Ta(NHtBu)(NMe₂)₃*", "r²SCAN+rVV10": {"reaction_energy_eV": -2.49}, "notes_on_the_results": {"doubts": ["No barrier was found."]}}]}}, "comparison": {"about": "These are calculated steps on ideal slabs, and no forecast of whether or where a film grows, even where the methods agree. A rule that we built on such steps called 22 of 50 published cases of selective deposition rightly (44%), where always saying “no selectivity” gets 25. What follows comes from the same states as the rates above. The precursor's uptake is how often an empty site gains it for at least a second. Where the bound molecule stays that long, every collision is assumed to count, less any that a calculated saddle before that state turns back. Otherwise it's the collisions times the chance of its likeliest reaction that leaves its central atom there. It has a range where a product can fall back or carry that atom off, or where the whole molecule, if it ignored its neighbours, would fill most sites but leaves within a second, as the further step that uses that state up takes a second or no time. Where r²SCAN+rVV10 has a by-product leave within that second, its calculated exit is the further step, and gives no range.", "log10_of_the_precursor's_uptake_on_W(110)_over_that_on_SiO₂": {"r²SCAN+rVV10": [0.0, 0.0, 0.1], "rev-vdW-DF2": [0.0, 0.0, 0.1], "optB88-vdW": [0.0, 0.0, 0.0], "spread": [0.0, 0.0, 0.1]}, "at_250_C": "By r²SCAN+rVV10, on W(110) the precursor binds by 4.6 eV and stays, and is assumed to be taken up at every collision, which is an upper limit, as any barrier on its way in is left out. On SiO₂ the precursor is taken up by reacting (O–H* + Ta(NtBu)(NMe₂)₃ → O–Ta(NtBu)(NMe₂)₂* + HNMe₂), at about 10^4 s⁻¹. Its calculated uptake is within tenfold on the two by all 3 methods. It's over 1 s⁻¹ on both by all 3 methods."}, "run_times": {"about": "Measured hours of all the calculations that this pair draws on, most of which other records share. A card is a GPU.", "programs": ["dft", "dft", "PET-MAD-S 1.6.0", "dft-python", "simple-dftd3 1.7"], "r²SCAN+rVV10": {"core_hours": 825.0}, "rev-vdW-DF2": {"core_hours": 39.96}, "optB88-vdW": {"core_hours": 57.91}, "HSE06-D3(BJ)": {"core_hours": 26.98}, "ωB97M-V": {"core_hours": 77.36, "card_hours": 0.01}, "searches, and other runs": {"core_hours": 178.02, "card_hours": 0.08}}}